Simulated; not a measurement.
{"formula": "Nd10S19", "space_group": "P4_2/n", "property": "point defect", "of": {"defect": "As on S's site", "site": ["S", "8g", 0.0779, 0.612, 0.7501]}, "method": {"name": "HSE06 supercell at one k-point, with the atoms held where r²SCAN left them after a search in PBEsol, and corrected for its size", "program": "VASP 6.6.1, with our DFT code for the band gap and the permittivities, and pydefect 0.10.1 for the correction"}, "notes": ["Only the nearest neighbours are listed, so longer bonds may be left out.", "The remaining notes are on the crystal's structure and ground state.", "Nd is calculated as trivalent, with its 4f electrons held in the core, so their moment and levels are left out. Its PAW file is pslibrary's, regenerated with an added f projector that was set by agreement with VASP."], "caution": "Some of these results are doubtful; see the notes after them.", "structure": {"origin_choice": 2, "cell": {"a": 8.967, "c": 16.221}, "sites": [["Nd", "4e", 0.75, 0.25, 0.1142], ["Nd", "8g", 0.0408, 0.1517, 0.3774], ["Nd", "8g", 0.0557, 0.1455, 0.8973], ["S", "2a", 0.25, 0.25, 0.25], ["S", "4e", 0.75, 0.25, 0.4342], ["S", "8g", 0.0298, 0.6978, 0.2509], ["S", "8g", 0.049, 0.1517, 0.0737], ["S", "8g", 0.0532, 0.1482, 0.5619], ["S", "8g", 0.0779, 0.612, 0.7501]], "relaxed_in": "r²SCAN", "starting_structure": "a calculated one from the Materials Project"}, "values": {"host_band_gap_eV": 1.19, "stable_charges": null, "transition_levels": [{"charges": "+1/-1", "above_valence_band_eV": null, "below_conduction_band_eV": null}]}, "ground_state": {"method": "r²SCAN", "program": "our DFT code", "energy_above_hull_meV_per_atom": 0, "magnetic_order_without_4f_moments": "none"}, "notes_on_the_results": {"notes": ["Charges from +1 to −1 were calculated, in a supercell of 116 atoms whose images lie 12.7 Å apart. There, at one mean-value k-point, away from Γ, VASP relaxed eleven defect structures with PBEsol, and then, with r²SCAN, the best at each charge that the defect held. A relaxation stops, often at its first step in the second functional, once it is predicted to gain under 4 meV more in the first or 8 meV in the second, and that gain is counted. One that runs out of steps may have up to 50 meV left. The size correction (after Kumagai and Oba) uses a static permittivity of 15.8 to 18.9 by axis. Of three sites it is on the one that is lowest at a charge of −1, by 1.55 and 2.03 eV in PBEsol. Its other charges were started only there, and on another site its levels may differ. Of the six sites that S has, only three were calculated.", "VASP then ran HSE06 on two of the defect's structures and on the perfect cell, with the atoms held. Those are the states that were stable in r²SCAN or might become so, and the hybrid hasn't tested any other charge. The valence-band top is the perfect cell's highest level, moved by r²SCAN's step from its k-point to the true top, and the gap of 1.2 eV is HSE06's by our DFT code. The 4f electrons of Nd are held in the core, so any band edge, level or trapping that they would bring is left out.", "As the Fermi level rises through the gap, the defect's charge seems to go from +1 to −1. (+1/−1) isn't settled: at a charge of 0, the search for a trapped hole found only one that has at most a quarter of its orbital on any one atom, and whose depth this method can't give. Whatever that state's energy, the charges +1 and −1 cross 0.50 eV above the valence-band top and 0.69 eV below the conduction-band bottom, so the acceptor level is at least that deep. The charge of +1 may not be stable at all, since the state at a charge of 0 may lie lower.", "Counting from the valence-band top, the study from r²SCAN's energies, in the same gap, has (+1/−1) unsettled at 0.50 eV.", "At a charge of −1, it has 2 S at 2.30 Å, where S had 1 S at 2.14 Å. At a charge of +1, it has 2 S at 2.22 to 2.64 Å, where S had 1 S at 2.14 Å, and lies 0.4 Å off the site.", "The remaining notes are on the crystal's structure and ground state.", "At its size, the gap in r²SCAN is typically 20 to 40% too narrow, by our tests, and can be under half the real one."], "on_the_method": {"known_error": "Only two deep acceptors' levels were checked, which were 0.06 and 0.13 eV deeper than measured."}}, "run_times": {"this_property": ["Our DFT code, r²SCAN single point (58 atoms, 8 k-points): 35 s on 4 vCPUs (AMD EPYC).", "Our DFT code, HSE06 single point (58 atoms, 4 k-points): 3.5 min on 32 vCPUs (AMD EPYC).", "Our DFT code, r²SCAN single point with band energies (58 atoms, 18 k-points, bands at 4 k-points): 19 s on 16 vCPUs (AMD EPYC).", "Our DFT code, r²SCAN DFPT Γ-point phonons, permittivity and Born charges with their ground state (58 atoms, 36 k-points, 144-point k-mesh for the field's response in a reduced basis): 18 min on one H100 GPU.", "pydefect, finite-size charge corrections, 21 runs: 2 to 5 s each on 4 vCPUs, summing to 61 s.", "Its runs, timed or not, include those on the perfect crystal, and the semilocal search for the defect's structures."]}}